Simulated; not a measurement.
{"formula": "Rh7Pt2", "space_group": "P-31m", "property": "plasma frequency and Fermi velocity", "method": {"name": "r²SCAN", "program": "The DFT code and BoltzTraP2 26.3.1", "known_error": "In our tests on 28 metals, its plasma frequencies missed the measured ones by 13% in the median and were mostly too high, most of all in the magnets Fe and FeSn, at 1.7 and 2.6 times the measured."}, "notes": ["The sums over the Fermi surface are at 300 K, without spin–orbit coupling. The plasma frequency is Drude's, unscreened. All electrons are taken to have one mean free path λ, which isn't calculated. Correlations that make electrons heavier are left out."], "caution": "Some of these results are doubtful; see the notes after them.", "structure": {"cell": {"a": 4.693, "c": 6.64}, "sites": [["Rh", "1a", 0, 0, 0], ["Rh", "6k", 0.3314, 0, 0.3381], ["Pt", "2c", "1/3", "2/3", 0]], "relaxed_in": "r²SCAN", "starting_structure": "a calculated one from the Alexandria database"}, "values": {"plasma_frequency_eV": 7.83, "rms_fermi_velocity_1e5_m_per_s": 4.88, "resistivity_times_mean_free_path_1e-16_ohm_m2": 4.21, "lowest_plasma_frequency_eV": 7.53, "highest_plasma_frequency_eV": 7.97, "resistivity_times_mean_free_path_along_best_axis_1e-16_ohm_m2": 4.11, "resistivity_times_mean_free_path_along_worst_axis_1e-16_ohm_m2": 4.43}, "ground_state": {"method": "r²SCAN", "program": "dft", "energy_above_hull_meV_per_atom": 8, "magnetic_order": "none"}, "notes_on_the_results": {"notes": ["The plasma frequency is 7.97 eV in the ab plane and 7.53 along c, with a root mean square of 7.83. On their own k-mesh, these sums have 1.39 states per eV and atom at the Fermi level.", "The resistivity times λ is 4.11 × 10⁻¹⁶ Ω m² in the ab plane and 4.43 along c, with a harmonic mean of 4.21.", "These figures aren't quite converged: between the two densest k-meshes that were used, the lowest, the middle and the highest plasma frequency differ by 0.27, 0.39 and 0.39 eV, and their root mean square by 4%.", "A check of the slopes at some points suggests that the interpolation makes the plasma frequency about 5% too low."]}, "run_times": {"this_property": ["r²SCAN single point with band energies (9 atoms, 384 k-points, bands at 80 k-points): 19 s on 4 vCPUs (AMD EPYC).", "r²SCAN single point with band energies, 24 runs (9 atoms, 384 k-points): from 9 s (bands at 185 k-points) to 27 s (bands at 893 k-points) on 16 vCPUs (AMD EPYC), summing to 7.5 min.", "BoltzTraP2, band interpolation and Boltzmann transport, 4 runs (9 atoms, 15 bands): from 8 s (80 irreducible k-points) to 23 s (1,233 irreducible k-points) on 4 vCPUs (AMD EPYC), summing to 55 s.", "BoltzTraP2, band interpolation and Boltzmann transport, 2 runs (9 atoms, 15 bands): 63 s (3,456 irreducible k-points) and 8.3 min (9,826 irreducible k-points) on 32 vCPUs (AMD EPYC).", "Together these used 7.1 vCPU-hours."]}}